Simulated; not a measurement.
{"formula": "Ba2MnWO6", "space_group": "Fm-3m", "property": "electric field gradients and quadrupole couplings", "method": {"name": "r²SCAN+U (U = 1.7 eV on Mn and 3 eV on W)", "program": "dft", "known_error": "In our tests on 74 crystals, none a known magnet or with a U, 83 quadrupole couplings lay typically 10% from the measured ones, but small ones can be far off, and in four salts with nearly degenerate d orbitals Fe's Mössbauer splittings were mostly 1.6 to 3 times too large."}, "notes": ["The gradients are for atoms at rest. Vzz is the tensor's principal value of largest size. A coupling is the size of eQVzz/h, for the isotope's tabulated quadrupole moment Q (Stone, IAEA, INDC(NDS)-0833, 2021).", "Spin–orbit coupling is left out, which can move the gradients at and beside W. In our tests it moved some heavy elements' by next to nothing, and Bi's in Bi₂Se₃ by over half.", "We haven't compared a gradient at W with measurement, so the known error doesn't cover it.", "The gradients are those of the magnetic state, whose order, uneven filling of the orbitals or slight distortion can give a site a gradient or an asymmetry that the structure's symmetry forbids. Where it makes a site's atoms differ, the largest is given. An NQR line leaves out the hyperfine field of that order, which would split it.", "The remaining notes are on the crystal's structure and ground state.", "In our tests on oxides of divalent Mn or Ni, the gap in r²SCAN with a U was mostly too narrow, by up to 1.8 eV.", "r²SCAN+U can choose the wrong magnetic order, or give one to a crystal that really has none."], "values": {"sites": {"Ba": {"Vzz_1e21_V_per_m2": 0.0}, "Mn": {"Vzz_1e21_V_per_m2": -0.007, "asymmetry": 0.0, "isotope": "55Mn", "quadrupole_coupling_size_MHz": 0.056, "highest_NQR_line_MHz": 0.017}, "W": {"Vzz_1e21_V_per_m2": -0.036, "asymmetry": 0.0}, "O": {"Vzz_1e21_V_per_m2": 2.14, "asymmetry": 0.0, "Vzz_axis": "along ⟨100⟩ (towards a neighbouring W)", "isotope": "17O", "quadrupole_coupling_size_MHz": 1.33, "highest_NQR_line_MHz": 0.398}}}, "structure": {"cell": {"a": 8.222}, "sites": [["Ba", "8c", 0.25, 0.25, 0.25], ["Mn", "4a", 0, 0, 0], ["W", "4b", 0.5, 0.5, 0.5], ["O", "24e", 0.2656, 0, 0]], "relaxed_in": "r²SCAN+U (U = 1.7 eV on Mn and 3 eV on W)", "starting_structure": "a calculated one from the Materials Project"}, "ground_state": {"method": "r²SCAN+U", "program": "dft", "energy_above_hull_meV_per_atom": 0, "magnetic_order": "antiferromagnetic"}, "notes_on_the_results": {"notes": ["By Löwdin's projections, O's p orbital along the axis of Vzz holds 1.65 electrons, and the two across it 1.68 each on average. These counts move charge from anions to cations, so they compare only between sites with like neighbours, and to about 0.03 electron. So small an imbalance says little about the gradient."]}, "run_times": {"this_property": ["r²SCAN+U single point with electric field gradients (20 atoms, 256 k-points, spin-polarised): 16 s on 16 vCPUs (AMD EPYC).", "r²SCAN+U single point (20 atoms, 256 k-points, spin-polarised): 30 s on 16 vCPUs (AMD EPYC).", "Together these used 12 vCPU-minutes."]}}